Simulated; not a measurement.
{"formula": "ScZrAs2", "space_group": "R-3m", "property": "orbital make-up of the electronic states", "method": {"name": "r²SCAN, with Löwdin's projections of the states", "program": "our DFT code", "known_error": "In our tests on 61 crystals, our DFT code and VASP agreed within 0.05 eV on a centre and 1 point on a share nine times in ten, but another choice of orbitals often changes a share by 10 to 60% of itself, and typically moves a centre by 0.1 eV, or by 0.3 for an early metal's d and 0.7 for a metal's p."}, "notes": ["Our DFT code projects the states on free atoms' orbitals, made orthogonal by Löwdin's method, and our own script averages over energy, so counts and shares are approximate.", "A shell's centre is the mean energy of the middle 80% of its filled states, over all its element's atoms, and its marks are the means around their 10% and 90% points. Its count includes its share of the bonds, so a formally empty shell has one too.", "Energies are from the Fermi level, and states are counted down to −17 eV. A shell may have gaps between its marks, so its centre is a mean and needn't be a level. Weight in a distant band can pull a mark far out, and the centre too.", "Densities of states are of both spins, and are converged to about 5%, except beside narrow peaks and in dips. Those at the Fermi level are averaged over about 0.1 eV, so beside a steep edge they take in its tail.", "The rest of the states lies in shells that aren't named, such as most elements' outer s, or in no orbital, as between the atoms. Most metals' empty p shells aren't projected on, so their neighbours' counts and shares take in part of that weight.", "The d shell of Sc is wide enough to take in part of the neighbours' states, so its weight in the filled states and at the Fermi level can be too high."], "structure": {"cell": {"a": 3.851, "c": 19.003}, "sites": [["Sc", "3a", 0, 0, 0], ["Zr", "3b", 0, 0, 0.5], ["As", "6c", 0, 0, 0.2507]], "relaxed_in": "r²SCAN", "starting_structure": "a calculated one from the Alexandria database"}, "values": {"filled_shells": {"Sc 3d": {"electrons_per_atom": 1.9, "centre_eV": -3.09, "lower_mark_eV": null, "upper_mark_eV": -0.7}, "Zr 4d": {"electrons_per_atom": 3.0, "centre_eV": null, "lower_mark_eV": null, "upper_mark_eV": -0.6}, "As 4s": {"electrons_per_atom": 1.5, "centre_eV": -11.62, "lower_mark_eV": -12.3, "upper_mark_eV": -10.6}, "As 4p": {"electrons_per_atom": 3.9, "centre_eV": -3.62, "lower_mark_eV": -5.2, "upper_mark_eV": -2.1}}, "states_at_the_fermi_level_per_eV_per_atom": 0.43, "mean_states_per_eV_per_atom_in_ranges_from_the_fermi_level": {"−1.5 to 0 eV": 0.19, "−0.3 to 0 eV": 0.35, "0 to 0.3 eV": 0.44, "0 to 1.5 eV": 0.67}, "shares_at_the_fermi_level_percent": {"Zr 4d": 56, "Sc 3d": 25, "As 4p": 13, "As 4s": 1, "the rest": 4}, "states_at_the_fermi_level_per_eV_per_atom_of_its_element": {"Sc 3d": 0.44, "Zr 4d": 0.97, "As 4s": 0.006, "As 4p": 0.12}}, "ground_state": {"method": "r²SCAN", "program": "our DFT code", "energy_above_hull_meV_per_atom": 14, "magnetic_order": "none"}, "notes_on_the_results": {"notes": ["Part of Zr 4d lies far down, among the s bands, which pull its lower mark down to −8.2 eV, and can pull its centre too, which comes out at −3.32 eV, so neither is given as a value.", "Part of Sc 3d lies far down, among the s bands, which pull its lower mark down to −8.0 eV, so that isn't given as a value.", "Within 1.5 eV of the Fermi level the density of states, per eV and atom and averaged over about 0.1 eV, is highest (1.14) at the upper end of that range. Within 1.5 eV of the Fermi level it is lowest (0.12) at −1.25 eV."]}, "run_times": {"this_property": ["Our DFT code, r²SCAN single point with density of states (4 atoms, 11×11×11 k-mesh, 20×20×20 k-mesh for the density of states): 10 s on 16 vCPUs (AMD EPYC)."]}}